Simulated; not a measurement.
{"formula": "Mg3Al2Si3O12", "space_group": "Ia-3d", "property": "the gap in a hybrid whose exact exchange follows the crystal's screening at every distance", "method": {"name": "a range-separated dielectric-dependent hybrid, starting from the crystal as relaxed in r²SCAN", "program": "dft", "run_in": "DD-RSH-CAM", "in_general": "DD-RSH-CAM (Chen et al., 2018, Phys. Rev. Materials 2, 073803) has full exact exchange at short range, and at long range a share 1/ε∞, by r²SCAN. Elements beyond Ni bring spin–orbit coupling, except beside some lanthanides. Zero-point motion is omitted. On 37 semiconductors without O or Cu, at measured cells, its mean error was 0.16 eV, and plain HSE06's 0.22. Many oxides' gaps are 0.5 to 1 eV too wide. The DFT code gives the permittivity, the screening and the levels. Our own scripts fit the range, and find the band edges, taking levels between the k-mesh's points from a like hybrid of shorter range."}, "notes": ["The DFT code calculated the crystal as relaxed in r²SCAN, with no atom moved, and made its orbitals self-consistent in the dielectric-dependent hybrid DD-RSH-CAM. Here its share of exact exchange falls from 100% at short range to 34.3% at long range, and the rest is PBE's. The share is half way down when two electrons are 0.33 Å apart.", "The share at long range is the inverse of the electronic permittivity, which by perturbation theory in r²SCAN is 2.91."], "structure": {"cell": {"a": 11.449}, "sites": [["Mg", "24c", 0.125, 0, 0.25], ["Al", "16a", 0, 0, 0], ["Si", "24d", 0.375, 0, 0.25], ["O", "96h", 0.033, 0.5506, 0.3467]], "relaxed_in": "r²SCAN", "starting_structure": "a measured one from the Crystallography Open Database"}, "values": {"band_gap_by_DD-RSH-CAM_in_eV": 9.24, "excess_of_the_least_direct_gap_over_the_band_gap_by_DD-RSH-CAM_in_eV": 0.06, "electronic_permittivity_by_r²SCAN": 2.91, "inverse_range_of_the_screening_in_Å⁻¹": 1.46}, "notes_on_the_results": {"notes": ["The inverse range, μ = 1.46 Å⁻¹, is fitted to the screening, as calculated at 1720 wavevectors in the random-phase approximation on r²SCAN's bands.", "Band gap in DD-RSH-CAM, without spin–orbit coupling: 9.24 eV, indirect, from H to Γ. The least direct gap is 9.30 eV, at Γ."]}, "run_times": {"this_calculation": ["r²SCAN DFPT permittivity and Born charges with their ground state (80 atoms, 3×3×3 k-mesh, 3×3×3 k-mesh for the density and further k-points of its own for the field's response): 39 s on 16 vCPUs (AMD EPYC).", "RPA@r²SCAN dielectric matrix at one q-point with its ground state (80 atoms, 1 k-point, 3,130 empty bands, 100 eV screening cutoff): 2.0 min on 16 vCPUs (AMD EPYC).", "DD-RSH-CAM single point (80 atoms, 2×2×2 k-mesh): 1.8 min on 16 vCPUs (AMD EPYC).", "DD-RSH-CAM's screened stand-in single point with band energies (80 atoms, 2×2×2 k-mesh, bands at 1 k-point): 3.0 min on 32 vCPUs (Intel Xeon).", "Together these used 2.8 vCPU-hours."]}}